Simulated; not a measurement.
{"formula": "Cu3PSe2S2", "space_group": "Pmn2_1", "property": "elastic stiffness", "method": {"name": "r²SCAN, from the stresses under strains of about 1% with the atoms relaxed, at 0 K", "program": "dft", "known_error": "In our tests of r²SCAN on semiconductors and insulators without moments, the bulk modulus was typically 6% from the measured one (167 crystals), and the shear modulus 4%, mostly too high (57)."}, "notes": ["The constants are the independent ones, in Voigt's notation, with x along a and y in the plane of a and b.", "The first three moduli are a polycrystal's, as Hill's means of Reuss's and Voigt's bounds, and they give the sound speeds and the Debye temperature. The hydrostatic bulk modulus is a single crystal's, in the limit of zero pressure. The minimum conductivity is Cahill's estimate of what vibrations alone would carry in the same solid fully disordered, at high temperature, and isn't the crystal's.", "An elastically stable crystal can still have unstable vibrations.", "The remaining notes are on the crystal's structure and ground state.", "r²SCAN puts Cu's and Ag's filled d levels too high, so such a compound's gap is typically 0.6 to 1.1 eV too narrow, and can close."], "values": {"bulk_modulus_GPa": 78.8, "shear_modulus_GPa": 34.2, "young_modulus_GPa": 89.7, "poisson_ratio": 0.31, "elastically_stable": true, "elastic_constants_GPa": {"C11": 120, "C12": 60.1, "C13": 42.7, "C22": 126, "C23": 50.0, "C33": 160, "C44": 30.1, "C55": 28.9, "C66": 32.1}, "density_g_per_cm3": 4.92, "hydrostatic_bulk_modulus_GPa": 78.5, "bulk_modulus_bounds_GPa": [78.5, 79.0], "shear_modulus_bounds_GPa": [33.4, 35.1], "universal_anisotropy_index": 0.26, "bulk_over_shear_modulus": 2.3, "young_moduli_along_x_y_z_GPa": [88.6, 90.3, 136], "linear_compressibilities_along_x_y_z_per_TPa": [4.99, 4.11, 3.64], "longitudinal_sound_speed_km_per_s": 5.03, "transverse_sound_speed_km_per_s": 2.64, "mean_sound_speed_km_per_s": 2.95, "debye_temperature_K": 331, "minimum_lattice_thermal_conductivity_W_per_m_K": 0.81}, "structure": {"cell": {"a": 7.371, "b": 6.509, "c": 6.238}, "sites": [["Cu", "2a", 0, 0.1721, 0], ["Cu", "4b", 0.2476, 0.3406, 0.4621], ["P", "2a", 0, 0.8188, 0.492], ["Se", "2a", 0, 0.1435, 0.6127], ["Se", "2a", 0, 0.8241, 0.1311], ["S", "4b", 0.2348, 0.6623, 0.6016]], "relaxed_in": "r²SCAN", "starting_structure": "a calculated one from the Materials Project"}, "ground_state": {"method": "r²SCAN", "program": "dft", "energy_above_hull_meV_per_atom": 18, "magnetic_order": "none"}, "run_times": {"this_property": ["r²SCAN relaxation in a fixed cell for the elastic constants, 7 runs (16 atoms, 200 k-points): from 40 s (2 steps) to 91 s (5 steps) on 16 vCPUs (AMD EPYC), summing to 7.7 min."]}}